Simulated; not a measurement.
{"formula": "Ca2VO4", "space_group": "Pbam", "property": "magnetic ordering temperature, exchange couplings and magnons", "method": {"name": "r²SCAN+U (U = 1 eV on V) fit to collinear orders' energies, with a classical Monte Carlo", "program": "The DFT code and UppASD 6.0.2", "known_error": "On oxides and fluorides with a U it was mostly too low, and came within a quarter of the measured ordering temperature for 7 of 9 in our first test but only 1 of 11 in a second, where it gave 0.1 to 2 times the measured one, and it was far too high for a ferromagnetic iodide."}, "notes": ["These values belong to the calculated collinear order, which may well not be the real one, and another order would have others.", "The couplings are from the energies of collinear orders, with the relaxed crystal held. 18 runs were made, in cells of up to 42 atoms. The k-meshes have 54 to 180 points.", "The Curie–Weiss temperature is much rougher than an ordering temperature, and can have the wrong sign where couplings compete.", "A coupling's neighbours are the number of such pairs that an atom of its first site has, on average.", "With the same couplings, quantum spins S would have mean-field and Curie–Weiss temperatures (S + 1)/S times as large as these classical ones.", "With a U the couplings and magnons may still be too strong. Classical spins order too low, which can hide that in the temperature.", "The remaining notes are on the crystal's structure and ground state.", "r²SCAN+U can choose the wrong magnetic order, or give one to a crystal that really has none.", "A U can give moments to a compound with one d electron that really has none, as it does the metal SrVO₃, and VO₂, whose ions really pair."], "caution": "Some of these results are doubtful; see the notes after them.", "values": {"curie_temperature_K": null, "mean_field_temperature_K": 49, "curie_weiss_temperature_K": 49, "model_keeps_the_order": true, "magnon_bandwidth_meV": 58, "mean_spins_with_what_they_induce_μB": {"V": 1.0}, "chief_couplings": [{"pair": "V–V", "distance_Å": 3.19, "neighbours": 2, "J_meV": 7.12}, {"pair": "V–V", "distance_Å": 5.41, "neighbours": 4, "J_meV": -0.01}, {"pair": "V–V", "distance_Å": 5.66, "neighbours": 2, "J_meV": -0.05}, {"pair": "V–V", "distance_Å": 6.28, "neighbours": 8, "J_meV": 0.0}, {"pair": "V–V", "distance_Å": 6.38, "neighbours": 2, "J_meV": -0.81}, {"pair": "V–V", "distance_Å": 6.49, "neighbours": 4, "J_meV": 0.03}]}, "structure": {"cell": {"a": 5.656, "b": 9.23, "c": 3.188}, "sites": [["Ca", "4g", 0.0807, 0.3203, 0], ["V", "2b", 0, 0, 0.5], ["O", "4g", 0.2173, 0.0499, 0], ["O", "4h", 0.1223, 0.8149, 0.5]], "relaxed_in": "r²SCAN+U (U = 1 eV on V)", "starting_structure": "a calculated one from the Open Quantum Materials Database"}, "ground_state": {"method": "r²SCAN+U", "program": "dft", "energy_above_hull_meV_per_atom": null, "magnetic_order": "ferromagnetic", "kind_of_order_is_decided_in_this_method": false}, "notes_on_the_results": {"notes": ["They are fitted to E = −Σ J e·e over pairs of unit vectors, so a positive J favours parallel spins. There are 6 couplings, out to 6.5 Å, which take in those of longer bonds. The fit misses the energies by 0.00 meV per spin, where those energies span 14 meV per spin.", "All of one atom's couplings add up to: V +12.6 meV.", "This order isn't quite stable in the model, but cooling it in UppASD finds nothing that is lower by a thousandth of its energy.", "In a classical Monte Carlo (UppASD) it orders at 1.4 K, against 49 K in mean field. Its couplings of over a twentieth of the strongest join the spins only into chains. The Monte Carlo's figure then rests on what little holds the order together, and on the shape of the sample that was simulated, so it isn't given as a value. Whether and where the real crystal orders would also depend on quantum fluctuations and on the anisotropy, which is left out.", "The magnons are from linear spin-wave theory without anisotropy, and some spins twist almost freely, at least in one direction, so no stiffness is given for the long waves.", "The remaining notes are on the crystal's structure and ground state.", "The energy above the hull isn't given, since it didn't pass our checks.", "The magnetic order is undecided, since the lowest states are too close to rank with confidence."]}, "run_times": {"this_property": ["r²SCAN+U single point, 18 runs (spin-polarised): from 22 s (14 atoms, 180 k-points) to 2.1 min (42 atoms, 54 k-points) on 16 vCPUs (Intel Xeon), summing to 16 min.", "UppASD, classical Heisenberg Monte Carlo temperature scan with the model's ground state and spin waves (2 spins and 22 couplings per cell, supercells of some thousands of spins): 84 s on 16 vCPUs (AMD EPYC).", "Together these used 4.7 vCPU-hours."]}}